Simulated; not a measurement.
{"formula": "KSbF4", "space_group": "Pmmn", "property": "Bader charges", "method": {"name": "r²SCAN, with Bader's analysis of the density", "program": "our DFT code", "known_error": "In our tests on over 100 crystals, our DFT code's and VASP's mean charges of an element differed by 0.01 e in the median, and by about 0.3 e at most, in perchlorates, where our DFT code's match a calculation with all the electrons."}, "notes": ["A Bader charge is not an oxidation state: in a salt it's usually smaller, and in an alloy it also counts how the atoms share the space.", "Our own script averages the atoms' charges, and gives any maximum of the density on a bond between two like atoms of a non-metal or metalloid to those atoms.", "The values leave out spin–orbit coupling.", "The remaining notes are on the crystal's structure and ground state.", "The gap of a halide in r²SCAN is typically 25 to 35% too narrow, by our tests."], "values": {"mean_charges_e": {"K": 0.91, "Sb": 2.21, "F": -0.78}, "mean_basin_volumes_Å3": {"K": 19.5, "Sb": 21.1, "F": 15.9}}, "structure": {"origin_choice": 2, "cell": {"a": 11.538, "b": 16.164, "c": 4.542}, "sites": [["K", "4c", 0, 0, 0], ["K", "4e", 0.25, 0.1332, 0.3908], ["Sb", "4e", 0.25, 0.5958, 0.5718], ["Sb", "4f", 0.4998, 0.25, 0.9452], ["F", "4e", 0.25, 0.5398, 0.9524], ["F", "4f", 0.0787, 0.25, 0.3297], ["F", "8g", 0.0959, 0.651, 0.8104], ["F", "8g", 0.117, 0.1587, 0.8793], ["F", "8g", 0.1319, 0.5082, 0.482]], "relaxed_in": "r²SCAN", "starting_structure": "a measured one from the Crystallography Open Database"}, "ground_state": {"method": "r²SCAN", "program": "our DFT code", "energy_above_hull_meV_per_atom": 0, "magnetic_order": "none"}, "run_times": {"this_property": ["Our DFT code, r²SCAN single point with Bader charges (48 atoms, 48 k-points): 32 s on 16 vCPUs (AMD EPYC)."]}}